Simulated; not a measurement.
{"formula": "CuI", "space_group": "P4/nmm", "property": "band gap", "method": {"name": "HSE06, without phonons or spin–orbit coupling, but for the values that name the coupling", "program": "dft", "known_error": "In our tests on 80 compounds of Cu or Ag, HSE06 missed the measured gap by 0.35 eV on average, and was usually too narrow."}, "notes": ["The change that spin–orbit coupling makes to the gap is from HSE06 made self-consistent with it.", "The remaining notes are on the crystal's structure and ground state.", "r²SCAN binds monovalent Cu in halides too weakly against divalent Cu and the metal, by 0.3 to 0.5 eV for each Cu atom in our tests against measurement. So it makes the real CuCl, CuBr and CuI unstable, and halides with less Cu too stable."], "caution": "The crystal's structure or ground state is in some doubt; see the notes after the results.", "structure": {"origin_choice": 2, "cell": {"a": 4.055, "c": 6.353}, "sites": [["Cu", "2a", 0.75, 0.25, 0], ["I", "2c", 0.25, 0.25, 0.2665]], "relaxed_in": "r²SCAN+rVV10", "starting_structure": "a calculated one from the Materials Project"}, "values": {"band_gap_eV": 2.91, "gap_type": "direct", "valence_top_at": "Γ", "conduction_bottom_at": "Γ", "least_direct_gap_eV": 2.91, "band_gap_with_spin_orbit_eV": 2.63, "least_direct_gap_with_spin_orbit_eV": 2.63}, "measured": ["Measured on CuI (zincblende, F-43m): band gap 3.1 eV.", "Measured on CuI (F-43m): band gap 2.95 eV.", "Measured on CuI (F-43m): band gap 3.0 eV (approximate).", "Measured on CuI (γ, F-43m): band gap 3.1 eV (direct).", "Measured on CuI (γ, zincblende, F-43m): band gap 3.12 eV (0 K, direct)."], "ground_state": {"method": "r²SCAN+rVV10", "program": "dft", "energy_above_hull_meV_per_atom": 27, "band_gap_eV": 2.01, "band_gap_with_spin_orbit_eV": 1.82, "magnetic_order": "none"}, "notes_on_the_results": {"notes": ["The remaining notes are on the crystal's structure and ground state.", "Another structure of this formula, one from the Materials Project in space group P3m1, lies 13 meV per atom below the crystal."]}, "run_times": {"this_property": ["HSE06 single point with band energies (4 atoms, 108 k-points, bands at 2 k-points): 11 s on 16 vCPUs (AMD EPYC).", "HSE06 single point (4 atoms, 32 k-points): 7 s on 16 vCPUs (AMD EPYC).", "HSE06+SOC single point (4 atoms, 32 k-points): 19 s on 16 vCPUs (AMD EPYC).", "Together these used 9.9 vCPU-minutes."]}}